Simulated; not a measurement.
{"formula": "MoCr2MnAl2", "space_group": "P4mm", "property": "magnetocrystalline anisotropy and orbital moments", "method": {"name": "r²SCAN with spin–orbit coupling, in the projected form, by second variation, summed by tetrahedra", "program": "dft", "known_error": "On 20 ferromagnetic metals in our tests, given their measured structures and orders, it had the measured easy direction for 16 and the anisotropy constant within a factor of two for 10, but another order can reverse its sign. r²SCAN has no unique form for spins that can tilt. On 60 random magnets with small cells, in the DFT code but with smearing, older PAW data and coarser k-meshes, the spin–orbit part in its multicollinear form, which we trust less, differed from the projected form's by a median of 21%, and had the other sign for 6. In the projected form, second variation came within 10% of self-consistent runs for 56 of the 58 of those that had both."}, "notes": ["The anisotropy is for 0 K, and includes the dipolar energy. We haven't tested the orbital moments against measurements.", "The remaining notes are on the crystal's structure and ground state.", "r²SCAN puts the magnetic metals Cr, Fe and Co too low in energy beside many of their compounds, so one that has been made can seem unstable, most of all where that element is among its competing phases.", "r²SCAN can give a metal moments that are too large, or that the real one lacks, and can choose the wrong order.", "r²SCAN's large moments on Cr made several metals' volumes over 5% too large in our tests."], "caution": "Some of these results are doubtful; see the notes after them.", "values": {"anisotropy_constant_MJ_per_m3": -0.18, "anisotropy_energy_meV_per_magnetic_atom": -0.031, "easy_plane_at_right_angles_to": "c", "direction_is_clear_of_the_k_point_error": true, "spin_magnetisation_T": 0.16, "orbital_moments_μB": {"spins along c": {"Mo": 0.004, "Cr1": -0.013, "Cr2": -0.009, "Mn": 0.018}, "spins along a": {"Mo": 0.009, "Cr1": -0.005, "Cr2": -0.008, "Mn": 0.017}}}, "structure": {"cell": {"a": 3.082, "c": 8.826}, "sites": [["Mo", "1a", 0, 0, 0], ["Cr", "1a", 0, 0, 0.3576], ["Cr", "1b", 0.5, 0.5, 0.5041], ["Mn", "1b", 0.5, 0.5, 0.8421], ["Al", "1a", 0, 0, 0.6786], ["Al", "1b", 0.5, 0.5, 0.1768]], "relaxed_in": "r²SCAN", "starting_structure": "a calculated one, made by putting other elements into a structure from the Materials Project or the Crystallography Open Database and relaxing it with the learned potential PET-OMat"}, "ground_state": {"method": "r²SCAN", "program": "dft", "energy_above_hull_meV_per_atom": 104, "magnetic_order": "ferrimagnetic"}, "notes_on_the_results": {"notes": ["In the calculated order, spins are opposed in all of the Cr1–Cr2 pairs at 2.53 Å and in none of the Cr2–Mn pairs at 2.98 Å. An element's sites are numbered as they come in the structure. The real crystal's pattern can be another.", "Spin–orbit coupling is added to the collinear state by second variation. In r²SCAN the spin moments within atomic spheres are Mo −0.83, Cr1 −2.74, Cr2 2.45, Mn 2.70, Al1 −0.11 μB. The magnetic atoms are taken to be those of Cr1, Cr2 and Mn.", "The spins lie in the plane at right angles to c. Along c they cost 0.0311 meV per magnetic atom more, so K = −0.178 MJ/m³, to within about 0.018 from the k-points and how they are summed.", "In meV per magnetic atom, the energy along a less that along c is made of +0.0037 from spin–orbit coupling in second variation with smearing, −0.0015 from removing the smearing and −0.0332 from the dipolar fields between the atoms (without a sample's shape). Half the change in each element's spin–orbit energy is Mo −0.0393, Cr +0.0139, Mn +0.0295, Al −0.0016. That splits what two elements cause together equally between them, and would add up to the first part if second order were exact.", "Orbital moments are means over a site's atoms, projected on orthogonalised (Löwdin) atomic orbitals, in second variation, and positive where parallel to the atom's spin.", "The anisotropy field 2|K|/M would be 2.77 T, but no field, magnetic hardness or energy product is given as a value where μ₀M is under 0.2 T.", "The elements' parts nearly cancel, so second variation may be far off a self-consistent result.", "The dipolar part is summed over the spin density of the run without spin–orbit coupling. It leaves out each atom's field on itself, taking an atom to be all the points that lie nearest to it. With touching spheres as the atoms, it would be −0.0327 meV per magnetic atom, in place of −0.0332.", "In its projected form, r²SCAN sees the spin density only along the direction that is being tested, so a tilt of the spins away from that direction has no exchange field.", "The finest k-mesh has 11,664 points. The directions' energies are summed on it by tetrahedra, which have no smearing but converge more slowly with the k-mesh. The density, the spin and orbital moments and the elements' shares have a Gaussian smearing of 0.1 eV. The PAW data and the cutoff, of 528 eV, are the defaults of the DFT code."]}, "run_times": {"this_property": ["r²SCAN single point (6 atoms, 432 k-points, spin-polarised): 20 s on 4 vCPUs (Intel Xeon).", "NumPy and SciPy, dipolar sum over the spin density: 3 s on 4 vCPUs (Intel Xeon).", "r²SCAN single point with force-theorem magnetic anisotropy, continued from the converged state, 2 runs (6 atoms, 432 k-points, spin-polarised): 2.3 min (3,456-point k-mesh for the non-self-consistent bands) and 4.6 min (11,664-point k-mesh for the non-self-consistent bands) on 4 vCPUs (Intel Xeon).", "Together these used 29 vCPU-minutes."]}}